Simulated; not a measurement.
{"formula": "Sr3Ru2O7", "space_group": "Ccce", "property": "vacancy", "of": {"defect": "O vacancy", "site": ["O", "16i", 0.2144, 0.154, 0.0358], "charge": 0}, "method": {"name": "r²SCAN supercell, relaxed in a fixed cell", "program": "dft", "known_error": "In 25 pure metals the vacancy's energy was 0.3 eV from the measured one on average and up to 1.1 eV off, and O's in twelve oxides 0.8 eV and up to 1.9; no alloy or metallic compound was checked, and of magnetic compounds only two oxides, whose O vacancies were 0.3 and 0.9 eV too high."}, "notes": ["It is in a ferromagnetic supercell of 96 atoms that repeats every 11.1 Å.", "In the compound the chemical potential of O is at most its element's, and wherever it is lower, the vacancy costs less by as much.", "An element's sites are numbered in the order in which the structure lists them.", "The remaining notes are on the crystal's structure and ground state.", "Without a U, r²SCAN can turn an insulating oxide or halide with moments into a metal.", "r²SCAN can give a metal moments that are too large, or that the real one lacks, and can choose the wrong order."], "caution": "The crystal's structure or ground state is in some doubt; see the notes after the results.", "structure": {"origin_choice": 2, "cell": {"a": 5.531, "b": 20.583, "c": 5.532}, "sites": [["Sr", "4a", 0, 0.25, 0.25], ["Sr", "8f", 0, 0.0644, 0.25], ["Ru", "8f", 0, 0.6531, 0.25], ["O", "4b", 0, 0.25, 0.75], ["O", "8f", 0, 0.5555, 0.25], ["O", "16i", 0.2144, 0.154, 0.0358]], "relaxed_in": "r²SCAN", "starting_structure": "a calculated one from the Materials Project"}, "values": {"formation_energy_with_its_atom_put_in_its_element_eV": 3.84, "the_same_with_no_atom_moved_eV": 4.33, "element_as": "O₂ molecules", "change_of_net_moment_muB": 0.0}, "ground_state": {"method": "r²SCAN", "program": "dft", "energy_above_hull_meV_per_atom": 0, "magnetic_order": "ferromagnetic", "kind_of_order_is_decided_in_this_method": false}, "notes_on_the_results": {"notes": ["Of the sites that DFT relaxed, the cheapest is O3.", "Relaxing moves the nearest atoms: 2 Ru by 0.26 Å inwards on average. The distances that shorten by 0.4 Å or more, to under 3.6 Å, are 1 Ru–Ru from 3.91 to 3.39 Å and 1 O–O from 3.91 to 3.47 Å.", "A learned potential (PET-OMat) gave DFT its first guesses, and found no other low minimum by pushing the atoms around this vacancy. DFT also started from the undistorted crystal, and that gave the form that counts. Also relaxed: O3 from its first guess, 0.05 eV higher (its largest move is O's 0.65 Å and its shortest new contact is O–Sr at 2.46 Å); O1, 0.18 eV higher (its largest move is O's 0.56 Å and its shortest new contact is O–Sr at 2.46 Å). A further site was relaxed only with that potential, which can't rule out O2.", "The remaining notes are on the crystal's structure and ground state.", "The magnetic order is undecided, since the lowest states are too close to rank with confidence.", "The ground state leaves out spin–orbit coupling, which is strong on Ru, and can change or remove the moments, and with them the order and any gap."]}, "run_times": {"this_property": ["The learned potential PET-OMat, relaxations of a supercell with a vacancy (95 atoms, 3 defect positions): 2.0 min on 16 vCPUs (AMD EPYC).", "r²SCAN relaxation in a fixed cell, 5 runs (16 k-points, spin-polarised): from 2.1 min (95 atoms, 5 steps) to 7.5 min (95 atoms, 10 steps) on 16 vCPUs (AMD EPYC), summing to 23 min.", "r²SCAN single point, 5 runs (spin-polarised): from 16 s (24 atoms, 64 k-points) to 2.9 min (95 atoms, 16 k-points) on 16 vCPUs (AMD EPYC), summing to 9.1 min.", "r²SCAN single point, 2 runs (95 atoms, 135 k-points, spin-polarised): 10 min each on 32 vCPUs (AMD EPYC).", "Together these used 20 vCPU-hours.", "Its runs, timed or not, include those on the perfect crystal, but not any shared ones behind its element's energy."]}}